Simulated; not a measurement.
{"formula": "MnPt3Sb8", "space_group": "R-3", "property": "orbital make-up of the electronic states", "method": {"name": "r²SCAN, with Löwdin's projections of the states", "program": "our DFT code", "known_error": "In our tests on 61 crystals, our DFT code and VASP agreed within 0.05 eV on a centre and 1 point on a share nine times in ten, but another choice of orbitals often changes a share by 10 to 60% of itself, and typically moves a centre by 0.1 eV, or by 0.3 for an early metal's d and 0.7 for a metal's p."}, "notes": ["Our DFT code projects the states on free atoms' orbitals, made orthogonal by Löwdin's method, and our own script averages over energy, so counts and shares are approximate.", "A shell's centre is the mean energy of the middle 80% of its filled states, over all its element's atoms, and its marks are the means around their 10% and 90% points. Its count includes its share of the bonds, so a formally empty shell has one too.", "Energies are from the Fermi level, and states are counted down to −12 eV, or −17 for Sb 5s and Sb 5p. A shell may have gaps between its marks, so its centre is a mean and needn't be a level. Weight in a distant band can pull a mark far out, and the centre too.", "Densities of states are of both spins, and are converged to about 5%, except beside narrow peaks and in dips. Those at the Fermi level are averaged over about 0.1 eV, so beside a steep edge they take in its tail.", "The rest of the states lies in shells that aren't named, such as most elements' outer s, or in no orbital, as between the atoms. Most metals' empty p shells aren't projected on, so their neighbours' counts and shares take in part of that weight.", "These states are calculated without spin–orbit coupling, which would split Pt 5d and Sb 5p.", "The remaining notes are on the crystal's structure and ground state.", "r²SCAN can give a metal moments that are too large, or that the real one lacks, and can choose the wrong order."], "structure": {"cell": {"a": 9.255, "c": 11.264}, "sites": [["Mn", "3a", 0, 0, 0], ["Pt", "9e", 0.5, 0, 0], ["Sb", "6c", 0, 0, 0.3747], ["Sb", "18f", -0.0004, 0.2522, 0.1248]], "relaxed_in": "r²SCAN", "starting_structure": "a calculated one, made by putting other elements into a structure from the Materials Project or the Crystallography Open Database and relaxing it with the learned potential PET-OMat"}, "values": {"filled_shells": {"Mn 3d": {"electrons_per_atom": 5.6, "centre_eV": -3.0, "lower_mark_eV": -4.2, "upper_mark_eV": -1.3}, "Pt 5d": {"electrons_per_atom": 8.9, "centre_eV": -3.87, "lower_mark_eV": -5.6, "upper_mark_eV": -2.4}, "Sb 5s": {"electrons_per_atom": 1.7, "centre_eV": -9.3, "lower_mark_eV": -11.4, "upper_mark_eV": -4.0}, "Sb 5p": {"electrons_per_atom": 3.3, "centre_eV": -3.12, "lower_mark_eV": -6.8, "upper_mark_eV": -0.7}}, "states_at_the_fermi_level_per_eV_per_atom": 0.17, "mean_states_per_eV_per_atom_in_ranges_from_the_fermi_level": {"−1.5 to 0 eV": 0.55, "−0.3 to 0 eV": 0.26, "0 to 0.3 eV": 0.11, "0 to 1.5 eV": 0.36}, "shares_at_the_fermi_level_percent": {"Sb 5p": 72, "Pt 5d": 8, "Mn 3d": 6, "Sb 5s": 6, "the rest": 7}, "states_at_the_fermi_level_per_eV_per_atom_of_its_element": {"Mn 3d": 0.13, "Pt 5d": 0.057, "Sb 5s": 0.016, "Sb 5p": 0.19}}, "ground_state": {"method": "r²SCAN", "program": "our DFT code", "energy_above_hull_meV_per_atom": 31, "magnetic_order": "antiferromagnetic"}, "notes_on_the_results": {"notes": ["Within 1.5 eV of the Fermi level the density of states, per eV and atom and averaged over about 0.1 eV, is highest (0.78) at −0.65 eV. Within 1.5 eV of the Fermi level it is lowest (0.11) at +0.15 eV."]}, "run_times": {"this_property": ["Our DFT code, r²SCAN single point with density of states (24 atoms, 5×5×5 k-mesh, 9×9×9 k-mesh for the density of states, spin-polarised): 4.9 min on 16 vCPUs (Intel Xeon)."]}}